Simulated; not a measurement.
{"formula": "SrAs", "space_group": "P-62m", "property": "point defect", "of": {"defect": "O on As's site", "site": ["As", "4h", "1/3", "2/3", 0.2076]}, "method": {"name": "r²SCAN+rVV10 supercell at one k-point, searched from several starting structures in PBEsol, corrected for its size, and set against HSE06's band edges", "program": "VASP 6.6.1, with our DFT code for the band edges and the permittivity, and pydefect 0.10.1 for the correction", "known_error": "Twenty donors' levels were 0.15 eV from measured ones on average, but the seven deeper than 0.1 eV were 0.4 off and the worst 1.4, and localised holes were up to 0.8 eV too deep; formation energies were 0.5 eV off for Schottky and Frenkel pairs, nearly all in halides, and a like calculation of neutral oxygen vacancies was 0.8 eV off."}, "notes": ["Charges from +1 to −1 were calculated, in a supercell of 48 atoms whose images lie 10.3 Å apart. There, at one mean-value k-point, away from Γ, VASP relaxed eleven defect structures with PBEsol, and then, with r²SCAN+rVV10, the best at each charge that the defect held. A relaxation stops, often at its first step in the second functional, once it is predicted to gain under 4 meV more in the first or 8 meV in the second, and that gain is counted. One that runs out of steps may have up to 50 meV left. The size correction (after Kumagai and Oba) uses a static permittivity of 9.4 to 15.6 by axis. Of two sites it is on the one that is lowest at a charge of +1, by 0.22 eV in PBEsol. Its other charges were started only there, and on another site its levels may differ.", "O₂ is taken as no richer than at 1000 K and 1 bar, and all else is at 0 K.", "Only the nearest neighbours are listed, so longer bonds may be left out."], "caution": "Some of these results are doubtful; see the notes after them.", "structure": {"cell": {"a": 8.268, "c": 6.188}, "sites": [["Sr", "3f", 0.3116, 0, 0], ["Sr", "3g", 0.646, 0, 0.5], ["As", "2e", 0, 0, 0.298], ["As", "4h", "1/3", "2/3", 0.2076]], "relaxed_in": "r²SCAN+rVV10", "starting_structure": "a calculated one from the Materials Project"}, "values": {"host_band_gap_eV": 0.65, "stable_charges": [0, -1], "further_charges_may_be_stable": true, "transition_levels": [{"charges": "0/-1", "above_valence_band_eV": 0.14, "below_conduction_band_eV": 0.51}], "formation_energy_with_fermi_level_at_valence_band_top_eV": {"+1": 2.11, "0": 2.07, "-1": 2.22}, "formation_energy_with_fermi_level_in_mid_gap_eV": 1.89, "growth_for_these_energies": {"favours_the_defect": "most", "chemical_potentials_from_elements_at_0_K_eV": {"O": -3.85, "As": -0.36}, "in_equilibrium_with": ["solid SrO from the Materials Project"]}, "unpaired_electrons": {"0": 1, "-1": 0}}, "ground_state": {"method": "r²SCAN+rVV10", "program": "our DFT code", "energy_above_hull_meV_per_atom": 0, "magnetic_order": "none"}, "notes_on_the_results": {"notes": ["Aligned by the mean electrostatic potential, HSE06's valence-band top lies 0.21 eV below r²SCAN+rVV10's, and its conduction-band bottom 0.15 eV above r²SCAN+rVV10's, whose gap is 0.30 eV with the supercell's settings. Unless it is said below, a deep level stays put while those edges move, so its depth changes by that edge's shift.", "At the level (0/−1) the hole is localised on a bonded pair of As that were 2.48 Å apart, though it is at the point of spreading. Its energy is taken from the orbital that it empties, in the distorted cell with that orbital filled, since r²SCAN would spread it out, and moves with the valence-band top from r²SCAN to HSE06. In our tests holes that spread this far over their neighbours came out 0.2 to 0.3 eV too deep in a cell of the usual size. So this acceptor may really be shallow. It isn't known whether the defect can turn positive, since no starting structure put a second hole into the first one's distortion.", "At a charge of −1, it has 3 Sr at 2.34 Å, where As had 1 As at 2.57 Å and 3 Sr at 3.13 Å (of which 1 Sr is now 4.08 Å away and 1 As is now 3.31 Å away), and lies 1.1 Å off the site. At a charge of 0 the defect has the localised hole. It is shared by two As that were already bonded, and hold 22% and 20% of its orbital. Their bond shortens from 2.48 to 2.40 Å. The first As's 6 bonds to Sr, of 3.11 to 3.50 Å, lengthen by between 0.02 and 0.11 Å.", "At a charge of +1 it or the atoms near it can rearrange, but the best such structure that was found misses being stable by 0.04 eV where it comes nearest: it has 1 As at 1.95 Å and 3 Sr at 2.54 to 2.58 Å, where As had 1 As at 2.57 Å and 3 Sr at 3.13 Å, and lies 1.0 Å off the site.", "Not every starting structure settled in the search for a distortion that traps a hole at a charge of −1, so a lower state at a charge of 0 may have been missed.", "These further numbers aren't settled. The distortion that traps the hole costs 0.31 eV, so that its light would peak at 0.20 eV.", "Whether the perfect crystal traps a hole as deeply isn't known.", "The remaining notes are on the crystal's structure and ground state.", "In r²SCAN+rVV10, a gap as narrow as this crystal's is often half the real one, or less."]}, "run_times": {"this_property": ["Our DFT code, r²SCAN single point, 2 runs (12 atoms): 14 s (36 k-points) and 22 s (150 k-points) on 4 vCPUs (AMD EPYC).", "Our DFT code, r²SCAN single point with band energies (12 atoms, 80 k-points, bands at 64 k-points): 15 s on 16 vCPUs (AMD EPYC).", "Our DFT code, r²SCAN single point with band energies, 3 runs (12 atoms, 80 k-points): from 16 s (bands at 6 k-points) to 21 s (bands at 12 k-points) on 4 vCPUs (AMD EPYC), summing to 54 s.", "Our DFT code, HSE06 single point with band energies (12 atoms, 80 k-points, bands at 1 k-point): 72 s on 16 vCPUs (AMD EPYC).", "Our DFT code, r²SCAN DFPT Γ-point phonons, permittivity and Born charges with their ground state (12 atoms, 80 k-points, 252-point k-mesh for the density and further k-points of its own for the field's response): 2.8 min on 16 vCPUs (AMD EPYC).", "pydefect, finite-size charge corrections, 20 runs: 2 to 4 s each on 4 vCPUs, summing to 54 s.", "Its runs, timed or not, include those on the perfect crystal, and any on an element, but not those behind its hull of competing phases."]}}